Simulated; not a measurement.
{"formula": "C14H10F6N6", "space_group": "C2/c", "property": "refractive index and optical absorption", "method": {"name": "r²SCAN+rVV10 by independent particles, moved to HSE06's gap, without excitons, local fields, phonons or spin–orbit coupling", "program": "dft", "known_error": "In our tests on three crystals of molecules or rare-gas atoms the refractive index was 6 to 9% too high, partly because their relaxed cells are denser than the measured ones."}, "notes": ["Local fields, which are strong in a molecule or a molecular ion, would lower the index most along its bonds, and can halve the birefringence.", "The onsets rest on HSE06's gap, which is too narrow in such crystals, and leave out excitons, which lower a real edge and so take back much of that error, or reverse it. In our two tests, that gap lay 0.3 and 0.4 eV above the measured edge of absorption.", "The remaining notes are on the crystal's structure and ground state.", "In a crystal of molecules, the gap in r²SCAN+rVV10 was typically 35 to 45% narrower than by G₀W₀ in our tests."], "values": {"refractive_index_at_long_wavelengths": 1.73, "electronic_permittivity": 2.98, "refractive_index_at_589_nm": 1.77, "refractive_index_at_589_nm_by_polarisation": {"at 24° from a": 1.54, "along b": 1.82, "at 32° from c": 1.93}, "birefringence_at_long_wavelengths": 0.342, "birefringence_at_589_nm": 0.394, "abbe_number": 22, "onset_of_direct_absorption_at_1_per_μm_eV": 4.24, "onset_above_band_gap_eV": 0.04, "onset_of_direct_absorption_at_10_per_μm_eV": 4.36, "direct_absorption_at_589_nm_per_μm": 0, "efficiency_of_an_ideal_solar_cell_0.5_μm_thick_by_direct_absorption_percent": 0.0}, "structure": {"cell": {"a": 8.263, "b": 15.722, "c": 10.822, "beta": 98.31}, "sites": [["C", "4e", 0, 0.0442, 0.25], ["C", "4e", 0, 0.2138, 0.25], ["C", "8f", 0.0757, 0.0918, 0.3498], ["C", "8f", 0.1052, 0.3691, 0.9389], ["C", "8f", 0.1516, 0.1605, 0.624], ["C", "8f", 0.1896, 0.4529, 0.9556], ["C", "8f", 0.1943, 0.4826, 0.3663], ["C", "8f", 0.2084, 0.0801, 0.5731], ["H", "4e", 0, 0.2829, 0.25], ["H", "4e", 0, 0.9758, 0.25], ["H", "8f", 0.0204, 0.1694, 0.596], ["H", "8f", 0.1425, 0.4824, 0.269], ["H", "8f", 0.1777, 0.1579, 0.7257], ["H", "8f", 0.2131, 0.2159, 0.5916], ["N", "8f", 0.0756, 0.1762, 0.3522], ["N", "8f", 0.1622, 0.0501, 0.4538], ["N", "8f", 0.2233, 0.0282, 0.9356], ["F", "8f", 0.0459, 0.3772, 0.6264], ["F", "8f", 0.0896, 0.3322, 0.048], ["F", "8f", 0.1867, 0.3138, 0.8746]], "relaxed_in": "r²SCAN+rVV10", "starting_structure": "a measured one from the Crystallography Open Database"}, "ground_state": {"method": "r²SCAN+rVV10", "program": "dft", "energy_above_hull_meV_per_atom": 297, "magnetic_order": "none"}, "notes_on_the_results": {"notes": ["Every transition is moved up by 0.77 eV, which makes the least direct gap 4.20 eV, as in HSE06. That is also its band gap.", "The transition across r²SCAN+rVV10's least direct gap, at Γ, is forbidden or nearly so: its Kane energy 2|p|²/m is under 0.01 eV. The first transition at that point whose mean Kane energy is 1 eV or more lies 0.22 eV higher.", "Some polarisation reaches 1 per μm at 4.22 eV, and at 4.46 eV all of them do, a spread of 0.24 eV. The first polarisation lies at 32° from c and the last at 27° from a, 86° apart.", "Up to 11 eV, the mean ε₂, smoothed by 0.1 eV, has 5 peaks, of which the lowest in energy and the most prominent are 2.4 at 4.5 eV, 4.3 at 5.3 eV, 1.9 at 6.5 eV and 0.87 at 8.8 eV.", "The remaining notes are on the crystal's structure and ground state.", "Its volume ends 7% smaller than in the measured structure from which it began. The calculation leaves out thermal and zero-point expansion."]}, "run_times": {"this_property": ["HSE06 single point with band energies (72 atoms, 12 k-points, bands at 4 k-points): 63 s on 32 vCPUs (Intel Xeon).", "r²SCAN+rVV10 single point with independent-particle optics (72 atoms, 24 k-points, 309 bands, k·p interpolation between the k-points): 97 s on 16 vCPUs (Intel Xeon).", "r²SCAN+rVV10 single point with independent-particle optics (72 atoms, 24 k-points, 1 k-point for the optics, 100 empty bands): 39 s on 16 vCPUs (Intel Xeon).", "Together these used 70 vCPU-minutes."]}}